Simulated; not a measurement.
{"formula": "LaFe4Sb12", "space_group": "Immm", "property": "sound speeds, the Debye temperature, and rough estimates of the thermal conductivity", "method": {"name": "Christoffel's equation for sound, starting from the crystal as relaxed in PBE+U (U = 3.5 eV on Fe)", "program": "dft", "in_general": "The elastic constants, from strained cells in the ground state's own method, give the speeds and the Debye temperature. Cahill's model gives the conductivity of a glass, and Slack's formula a rough one for the crystal, with no scattering calculated and the anharmonicity guessed from Poisson's ratio. In our test on 51 measured crystals, with r²SCAN's elastic constants, Slack's was typically off by a factor of 2.6, either way. The ground state's own program gives the stresses. Our own scripts fit the elastic constants to them, and apply the published formulas."}, "structure": {"cell": {"a": 9.435, "b": 9.486, "c": 9.512}, "sites": [["La", "2a", 0, 0, 0], ["Fe", "8k", 0.25, 0.25, 0.25], ["Sb", "8l", 0, 0.3398, 0.1544], ["Sb", "8m", 0.1566, 0, 0.341], ["Sb", "8n", 0.3395, 0.157, 0]], "relaxed_in": "PBE+U (U = 3.5 eV on Fe)", "starting_structure": "a calculated one from the Materials Project"}, "values": {"longitudinal_sound_speed_of_a_polycrystal_in_km/s": null, "shear_sound_speed_of_a_polycrystal_in_km/s": null, "Debye_mean_of_the_sound_speeds_in_km/s": null, "highest_sound_speed_in_any_direction_in_km/s": null, "lowest_sound_speed_in_any_direction_in_km/s": null, "acoustic_impedance_of_a_polycrystal_in_MRayl": null, "Debye_temperature_from_the_elastic_constants_in_K": null, "least_lattice_thermal_conductivity_at_300_K_by_Cahill's_model_in_W/(m_K)": null, "lattice_thermal_conductivity_at_300_K_by_Slack's_formula_in_W/(m_K)": null}, "notes_on_the_results": {"notes": ["Sound, from the elastic constants by the DFT code's PBE+U: not settled. A strained cell lies 0.8 meV per atom higher than it would if its stress were linear in the strain, so the stresses give no reliable elastic constants. That can happen where a strain lets an open shell's orbitals or spins settle into another state, or where the crystal is near an instability."]}, "run_times": {"this_calculation": ["PBE+U relaxation in a fixed cell for the elastic constants, 2 runs (17 atoms, 7×7×7 k-mesh, spin-polarised): 11 min (4 steps) and 13 min (5 steps) on 32 vCPUs (AMD EPYC).", "PBE+U relaxation in a fixed cell for the elastic constants, 5 runs (17 atoms, 7×7×7 k-mesh, spin-polarised): from 7.2 min to 2.9 h (both of those: 5 steps) on 16 vCPUs, summing to 4.1 h.", "Together these used 78 vCPU-hours."]}}